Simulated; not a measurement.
{"formula": "C22H14BrN3", "space_group": "Cc", "property": "refractive index and optical absorption", "method": {"name": "r²SCAN+rVV10 by independent particles, moved to HSE06's gap, without excitons, local fields, phonons or spin–orbit coupling", "program": "dft", "known_error": "In our tests on three crystals of molecules or rare-gas atoms the refractive index was 6 to 9% too high, partly because their relaxed cells are denser than the measured ones."}, "notes": ["Local fields, which are strong in a molecule or a molecular ion, would lower the index most along its bonds, and can halve the birefringence.", "The onsets rest on HSE06's gap, which is too narrow in such crystals, and leave out excitons, which lower a real edge and so take back much of that error, or reverse it. In our two tests, that gap lay 0.3 and 0.4 eV above the measured edge of absorption.", "Coordinates of k are in the reciprocal axes of the conventional cell.", "The remaining notes are on the crystal's structure and ground state.", "In a crystal of molecules, the gap in r²SCAN+rVV10 was typically 35 to 45% narrower than by G₀W₀ in our tests."], "structure": {"cell": {"a": 13.054, "b": 16.167, "c": 9.655, "beta": 125.07}, "sites": [["C", "4a", 0, 0.0074, 0], ["C", "4a", -0.0013, 0.0787, 0.5198], ["C", "4a", 0.0254, 0.3747, 0.7669], ["C", "4a", 0.0454, 0.4587, 0.7609], ["C", "4a", 0.0786, 0.1102, 0.2309], ["C", "4a", 0.0991, 0.3323, 0.919], ["C", "4a", 0.0978, 0.1185, 0.6678], ["C", "4a", 0.1043, 0.054, 0.1447], ["C", "4a", 0.1361, 0.4999, 0.4069], ["C", "4a", 0.1744, 0.1493, 0.3768], ["C", "4a", 0.1901, 0.3731, 0.0667], ["C", "4a", 0.1986, 0.3614, 0.6306], ["C", "4a", 0.2081, 0.459, 0.063], ["C", "4a", 0.2286, 0.0379, 0.2061], ["C", "4a", 0.2723, 0.327, 0.2295], ["C", "4a", 0.2971, 0.1309, 0.4365], ["C", "4a", 0.299, 0.4131, 0.7472], ["C", "4a", 0.3036, 0.4989, 0.7216], ["C", "4a", 0.3256, 0.0759, 0.353], ["C", "4a", 0.4041, 0.3621, 0.3246], ["C", "4a", 0.3959, 0.3724, 0.8969], ["C", "4a", 0.4031, 0.4537, 0.3525], ["H", "4a", -0.0178, 0.1224, 0.1848], ["H", "4a", 0.0879, 0.2662, 0.9239], ["H", "4a", 0.152, 0.4352, 0.397], ["H", "4a", 0.1541, 0.193, 0.4429], ["H", "4a", 0.2503, -0.0051, 0.1402], ["H", "4a", 0.236, 0.3324, 0.3076], ["H", "4a", 0.272, 0.2611, 0.2039], ["H", "4a", 0.3156, 0.2568, 0.8382], ["H", "4a", 0.4218, 0.063, 0.4008], ["H", "4a", 0.4414, 0.3511, 0.2493], ["H", "4a", 0.4658, 0.33, 0.4443], ["H", "4a", 0.4531, 0.1574, 0.1531], ["H", "4a", 0.471, 0.2599, 0.0013], ["H", "4a", 0.4909, -0.0082, 0.642], ["N", "4a", 0.1223, 0.3126, 0.5464], ["N", "4a", 0.1774, 0.1546, 0.7846], ["N", "4a", 0.3899, 0.2915, 0.9251], ["Br", "4a", 0.429, 0.1812, 0.6403]], "relaxed_in": "r²SCAN+rVV10", "starting_structure": "a measured one from the Crystallography Open Database"}, "values": {"refractive_index_at_long_wavelengths": 1.91, "electronic_permittivity": 3.63, "refractive_index_at_589_nm": 2.01, "refractive_index_at_589_nm_by_polarisation": {"at 24° from a": 1.65, "along b": 2.03, "at 59° from c": 2.31}, "birefringence_at_long_wavelengths": 0.503, "birefringence_at_589_nm": 0.654, "abbe_number": 8.6, "onset_of_direct_absorption_at_1_per_μm_eV": 3.17, "onset_above_band_gap_eV": 0.02, "onset_of_direct_absorption_at_10_per_μm_eV": 3.17, "direct_absorption_at_589_nm_per_μm": 0, "efficiency_of_an_ideal_solar_cell_0.5_μm_thick_by_direct_absorption_percent": 2.2}, "ground_state": {"method": "r²SCAN+rVV10", "program": "dft", "energy_above_hull_meV_per_atom": 248, "magnetic_order": "none"}, "notes_on_the_results": {"notes": ["Every transition is moved up by 0.68 eV, which makes the least direct gap 3.17 eV, as in HSE06. That is also its band gap, to within 0.02 eV.", "The transition across r²SCAN+rVV10's least direct gap, at the zone-boundary point k = (0, 1, 0), is weak: its Kane energy 2|p|²/m is 0.74 eV, as a mean over polarisations. That is summed over the 2 transitions within about 0.03 eV of the lowest. The first transition at that point whose mean Kane energy is 1 eV or more lies 1.66 eV higher. But absorption is strong just above that gap, so the transition across the least direct gap doesn't describe the edge.", "Some polarisation reaches 1 per μm at 3.17 eV, and at 3.70 eV all of them do, a spread of 0.52 eV. The first polarisation lies at 62° from c and the last at 9° from a, 55° apart. In between, the strongest absorption falls back to 0.00 per μm, at 3.54 eV.", "Up to 10 eV, the mean ε₂, smoothed by 0.1 eV, has 6 peaks, of which the lowest in energy and the most prominent are 4.1 at 3.3 eV, 2.9 at 3.8 eV, 3.5 at 4.9 eV and 4.4 at 6.1 eV.", "Sunlight (AM1.5G) offers 1.2 mA/cm² above the band gap of 3.16 eV, of which a film 500 nm thick on a mirror, with no reflection at its front, absorbs 0.8. With only the radiative loss of a perfect absorber with that gap, a film's efficiency would be 2.2%."]}, "run_times": {"this_property": ["HSE06 single point with band energies (80 atoms, 12 k-points, bands at 4 k-points): 58 s on 32 vCPUs (Intel Xeon).", "r²SCAN+rVV10 single point with independent-particle optics (80 atoms, 3×3×3 k-mesh, 322 bands, k·p interpolation between the k-points): 2.3 min on 16 vCPUs (Intel Xeon).", "r²SCAN+rVV10 single point with independent-particle optics (80 atoms, 3×3×3 k-mesh, 1 k-point for the optics, 104 empty bands): 75 s on 16 vCPUs (Intel Xeon).", "Together these used 87 vCPU-minutes."]}}